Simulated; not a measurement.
{"formula": "BaI2", "space_group": "P-62m", "property": "effective masses", "method": {"name": "r²SCAN+rVV10 without spin–orbit coupling or phonons, as the bare bands' conductivity masses, averaged over each edge's carriers at 300 K", "program": "The DFT code and BoltzTraP2 26.3.1", "known_error": "In our tests against HSE06 with spin–orbit coupling, r²SCAN's mean masses were 8% off for the electrons of 12 semiconductors and 13% off for the holes of nine, which were mostly too light."}, "notes": ["A carrier's mass is the harmonic mean over directions.", "The distance to the next band is the least at one k-point, among the states within 0.1 eV of the edge.", "Spin–orbit coupling on its heavy atoms can change the masses markedly.", "The remaining notes are on the crystal's structure and ground state.", "The gap of a halide in r²SCAN+rVV10 is typically 25 to 35% too narrow, by our tests.", "With spin–orbit coupling a gap in r²SCAN+rVV10 is usually too narrow, so it needn't be nearer the real one than the gap without."], "structure": {"cell": {"a": 9.151, "c": 5.142}, "sites": [["Ba", "1a", 0, 0, 0], ["Ba", "2d", "1/3", "2/3", 0.5], ["I", "3f", 0.4072, 0, 0], ["I", "3g", 0.7431, 0, 0.5]], "relaxed_in": "r²SCAN+rVV10", "starting_structure": "a calculated one from the Materials Project"}, "values": {"electron_mass_mₑ": 0.55, "electron_masses_by_direction_mₑ": {"in the ab plane": 0.57, "along c": 0.51}, "electron_density_of_states_mass_mₑ": 0.54, "effective_density_of_conduction_states_at_300_K_per_cm3": 9.9e+18, "conduction_bottom_at": "Γ", "distance_to_the_next_conduction_band_eV": 0.75, "hole_mass_mₑ": 1.7, "hole_masses_by_direction_mₑ": {"in the ab plane": 2.0, "along c": 1.4}, "hole_density_of_states_mass_mₑ": 9.2, "effective_density_of_valence_states_at_300_K_per_cm3": 7e+20, "valence_top_at": "Γ", "distance_to_the_next_valence_band_eV": 0.0}, "ground_state": {"method": "r²SCAN+rVV10", "program": "dft", "energy_above_hull_meV_per_atom": 0, "magnetic_order": "none"}, "run_times": {"this_property": ["r²SCAN+rVV10 single point with band energies (9 atoms, 45 k-points, bands at 25 k-points): 25 s on 4 vCPUs (AMD EPYC).", "r²SCAN+rVV10 single point with band energies, 5 runs (9 atoms, 45 k-points): from 21 s (bands at 248 k-points) to 38 s (bands at 320 k-points) on 16 vCPUs (AMD EPYC), summing to 2.2 min.", "BoltzTraP2, band interpolation and Boltzmann transport (9 atoms, 6 bands, 613 irreducible k-points): 16 s on 4 vCPUs (AMD EPYC).", "Together these used 37 vCPU-minutes."]}}